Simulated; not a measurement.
{"formula": "Ba2SiO4", "space_group": "Pnma", "property": "refractive index and optical absorption", "method": {"name": "r²SCAN by independent particles, moved to HSE06's gap, without excitons, local fields, phonons or spin–orbit coupling", "program": "dft", "known_error": "In our tests on 54 crystals with direct gaps over 1.2 eV, it missed the refractive index measured below the gap by 3% on average, while Abbe numbers were about a quarter too high, and absorption near the edge was often only half the measured."}, "notes": ["The remaining notes are on the crystal's structure and ground state.", "A crystal with this formula and space group has been made, but this one began from another, predicted structure, and needn't have the same arrangement of atoms.", "The gap in r²SCAN is typically 20 to 30% too narrow, by our tests."], "caution": "The crystal's structure or ground state is in some doubt; see the notes after the results.", "values": {"refractive_index_at_long_wavelengths": 1.7, "electronic_permittivity": 2.88, "refractive_index_at_589_nm": 1.72, "birefringence_at_long_wavelengths": 0.006, "birefringence_at_589_nm": 0.008, "abbe_number": 50, "onset_of_direct_absorption_at_1_per_μm_eV": 5.11, "onset_above_band_gap_eV": 0.56, "onset_of_direct_absorption_at_10_per_μm_eV": 6.66, "direct_absorption_at_589_nm_per_μm": 0, "efficiency_of_an_ideal_solar_cell_0.5_μm_thick_by_direct_absorption_percent": 0.0}, "measured": ["Measured: refractive index 1.81 (at 589 nm, least principal value).", "Measured: refractive index 1.83 (at 589 nm, greatest principal value)."], "structure": {"cell": {"a": 12.387, "b": 7.808, "c": 5.415}, "sites": [["Ba", "4a", 0, 0, 0], ["Ba", "4c", 0.2145, 0.25, 0.4833], ["Si", "4c", 0.3985, 0.25, 0.9365], ["O", "4c", 0.022, 0.25, 0.6811], ["O", "4c", 0.4059, 0.25, 0.2378], ["O", "8d", 0.1639, 0.5799, 0.3259]], "relaxed_in": "r²SCAN", "starting_structure": "a guess, made by putting other elements into a known structure and scaling its cell"}, "ground_state": {"method": "r²SCAN", "program": "dft", "energy_above_hull_meV_per_atom": 104, "magnetic_order": "none"}, "notes_on_the_results": {"notes": ["Every transition is moved up by 1.03 eV, which makes the least direct gap 4.55 eV, as in HSE06. That is also its band gap.", "The transition across r²SCAN's least direct gap, at Γ, is weak: its Kane energy 2|p|²/m is 0.03 eV, as a mean over polarisations (0.00 along a, 0.09 along b and 0.00 along c). The first transition at that point whose mean Kane energy is 1 eV or more lies 1.05 eV higher.", "Direct absorption that is under 1 per μm, but can still matter in a thick piece, begins at the least direct gap of 4.55 eV.", "Some polarisation reaches 1 per μm at 4.97 eV, and at 5.46 eV all of them do, a spread of 0.49 eV. By axis, it is first reached at 5.11 eV along a, 4.97 eV along b and 5.46 eV along c. In between, the strongest absorption falls back to 1.7 per μm, at 5.27 eV.", "Up to 12 eV, the mean ε₂, smoothed, has a peak of 3.3 at 9.7 eV.", "The onsets share the error of HSE06's gap. In our tests on crystals other than halides to which it gave 4 to 6 eV, HSE06 missed 14 measured band gaps by 0.4 eV on average, nearly always too narrow, and 28 edges of absorption by as much, either way.", "The remaining notes are on the crystal's structure and ground state.", "The crystal lies 104 meV per atom above another structure of this formula, one from the Materials Project in space group Pnma too but with its atoms arranged differently."]}, "run_times": {"this_property": ["HSE06 single point with band energies (28 atoms, 18 k-points, bands at 6 k-points): 30 s on 16 vCPUs (AMD EPYC).", "r²SCAN single point with independent-particle optics, 2 runs (28 atoms, 36 k-points): 40 s (1 k-point for the optics, 95 empty bands) and 18 min (143 empty bands) on 4 vCPUs (AMD EPYC).", "Together these used 83 vCPU-minutes."]}}